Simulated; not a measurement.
{"material": "3 layers of GaSe, stacked as AbbA CaaC AccA", "series": ["3 layers of GaSe: the stacking changes"], "method": "Plane-wave PAW DFT in VASP, with static nuclei and a dipole correction, for a free-standing stack. It's relaxed in r²SCAN+rVV10 at 480 eV and 12×12 k-points, and again in each of rev-vdW-DF2, optB86b-vdW and LDA, on that method's own lattice. The lattice is the lone layer's. HSE06-D3(BJ) gives single points on the r²SCAN+rVV10 structures, at 350 eV and 6×6 k-points. Levels are generalised Kohn–Sham ones, on the mesh and the lines of symmetry, or for HSE06 on its mesh and at the main method's edges and valleys. Spin–orbit coupling is left out unless it's named, and starts with spin were tried in r²SCAN+rVV10. Each layer's type of structure is assumed, and it may never have been made in that form. The stacking is chosen, and keeps its threefold symmetry. It needn't be the lowest. The FFT grids are set by hand, so that compared runs share them, and VASP warns wherever one is under its accurate size.", "definitions": "A stacking's letters are its planes' sites from the bottom, with capitals for the anions and a space between layers. Two layers are parallel if the sites run the same way from the first plane of each to its second. The binding energy is against the layers alone on the same lattice, per area of one interface, and a spacing is between the facing planes of atoms. The potential's step is the electrostatic potential in the vacuum above less that below, and so is positive where the dipole points up. An electron's vacuum level is that much higher below than above. The polarisation is the dipole per area, which is ε₀ times the step. The moved electrons are those that cross the middle of a gap as the layers are put together.", "known_errors": ["Against measurements, r²SCAN+rVV10's mean absolute error, as a share of their mean, is 16% for the steps of BN's and four dichalcogenides' parallel stacks of 2 to 6 layers (chiefly Wang et al., arXiv:2108.07659, and Cao et al., arXiv:2407.20303; 14 values, mostly too low; 18% in changes between like cases, with 13 of 16 the right way; mark met); 0.3% for hexagonal layers' lattice constants, against their bulk crystals' (11 values, mostly too high; 2.2% in changes between like cases, with 53 of 53 the right way; mark met); 1.6% for the distances between layers' middles, against their bulk crystals' (13 values, mostly too high; 3.4% in changes between like cases, with 67 of 67 the right way; mark met). The marks are our own, and were set beforehand.", "r²SCAN+rVV10's steps are 10% off measured ones in bilayers and 20% in thicker stacks, for BN and dichalcogenides. It puts MoS₂'s above those of WS₂, MoSe₂ and WSe₂, where the one study of all four puts it lowest.", "The LDA has no long-range dispersion. Its binding energies in an early sample of bilayers differ from r²SCAN+rVV10's by 34% (144 cases, mostly below, and 50% at worst).", "Band edges and gaps weren't checked against measurements. These methods' gaps, HSE06's included, are usually under a free layer's quasiparticle gap."], "layers": [{"layer": "GaSe", "structure": "of GaSe's type", "r²SCAN+rVV10": {"own_lattice_constant_A": 3.751, "strain_percent": 0.0, "size_of_its_own_step_V": 0.0}}], "each_layer_against_the_one_below": ["parallel", "antiparallel"], "lattice_constant_A": {"r²SCAN+rVV10": 3.751, "rev-vdW-DF2": 3.783, "optB86b-vdW": 3.773, "LDA": 3.706}, "binding_energy_meV_per_A2": {"r²SCAN+rVV10": 14.97, "LDA": 8.85}, "spacings_from_the_bottom_A": {"r²SCAN+rVV10": [3.296, 3.327], "rev-vdW-DF2": [3.215, 3.248], "optB86b-vdW": [3.214, 3.244], "LDA": [3.096, 3.144]}, "potential's_step_mV": {"r²SCAN+rVV10": 17.0, "rev-vdW-DF2": 23.6, "optB86b-vdW": 22.9, "LDA": 30.1, "HSE06-D3(BJ)": 14.9}, "methods_agree_on_its_sign": "yes", "polarisation_pC_per_m": {"r²SCAN+rVV10": 0.151, "rev-vdW-DF2": 0.209, "optB86b-vdW": 0.203, "LDA": 0.267, "HSE06-D3(BJ)": 0.132}, "rise_of_the_mean_potential_at_the_atoms_from_each_layer_to_the_next_mV": {"r²SCAN+rVV10": [25.8, -8.1], "rev-vdW-DF2": [36.0, -11.7], "rev-vdW-DF2 with spin–orbit coupling": [36.1, -11.7], "optB86b-vdW": [34.5, -10.8], "LDA": [41.2, -10.2], "HSE06": [24.0, -8.8]}, "electrons_moved_up_across_each_gap_1e12_per_cm2": {"r²SCAN+rVV10": [-0.71, 0.08]}, "gap_eV": {"r²SCAN+rVV10": 1.833, "rev-vdW-DF2": 1.159, "rev-vdW-DF2 with spin–orbit coupling": 1.14, "optB86b-vdW": 1.245, "LDA": 1.342, "HSE06": 2.248}, "valence_and_conduction_edges_against_the_vacuum_above_eV": {"r²SCAN+rVV10": [-5.573, -3.74], "rev-vdW-DF2": [-5.514, -4.355], "rev-vdW-DF2 with spin–orbit coupling": [-5.491, -4.351], "optB86b-vdW": [-5.483, -4.238], "LDA": [-5.427, -4.086], "HSE06": [-5.813, -3.565]}, "their_places": {"r²SCAN+rVV10": ["0.11 of the way from Γ to K, with 27%, 50% and 24% on the layers from the bottom", "Γ, with 29%, 41% and 30% on the layers from the bottom"], "rev-vdW-DF2 with spin–orbit coupling": ["0.11 of the way from Γ to K, with 28%, 48% and 24% on the layers from the bottom", "Γ, with 30%, 38% and 31% on the layers from the bottom"], "HSE06": ["0.12 of the way from Γ to M, with 26%, 50% and 23% on the layers from the bottom", "Γ, with 29%, 41% and 30% on the layers from the bottom"]}, "r²SCAN+rVV10_structure": {"cell_A": [[3.2484, -1.8754, 0.0], [3.2484, 1.8754, 0.0], [0.0, 0.0, 35.0]], "fractional_positions": {"Se": "0.0000 0.0000 0.2016; 0.0000 0.0000 0.3376; 0.6667 0.6667 0.4317; 0.6667 0.6667 0.5677; 0.0000 0.0000 0.6627; 0.0000 0.0000 0.7987", "Ga": "0.3333 0.3333 0.2349; 0.3333 0.3333 0.3044; 0.0000 0.0000 0.4650; 0.0000 0.0000 0.5344; 0.6667 0.6667 0.6959; 0.6667 0.6667 0.7654"}}, "run_times": ["r²SCAN+rVV10 relaxation in VASP, 3 runs (4 atoms): 202 to 407 s each on 8 vCPUs (AMD EPYC).", "r²SCAN+rVV10 relaxation in VASP (12 atoms): 1,515 s on 16 vCPUs (AMD EPYC).", "r²SCAN+rVV10 single point and bands in VASP (12 atoms): 574 s on 32 vCPUs (AMD EPYC).", "rev-vdW-DF2 relaxation in VASP, 2 runs (4 atoms): 92 to 240 s each on 8 vCPUs (AMD EPYC, Intel Xeon).", "rev-vdW-DF2 relaxation in VASP (12 atoms): 657 s on 16 vCPUs (AMD EPYC).", "rev-vdW-DF2 single point and bands in VASP (12 atoms): 351 s on 16 vCPUs (AMD EPYC).", "rev-vdW-DF2 single point and bands with spin–orbit coupling in VASP (12 atoms): 1,226 s on 32 vCPUs (AMD EPYC).", "optB86b-vdW relaxation in VASP, 2 runs (4 atoms): 97 to 213 s each on 8 vCPUs (AMD EPYC).", "optB86b-vdW relaxation in VASP (12 atoms): 466 s on 16 vCPUs (AMD EPYC).", "optB86b-vdW single point and bands in VASP (12 atoms): 395 s on 16 vCPUs (AMD EPYC).", "LDA relaxation in VASP, 2 runs (4 atoms): 68 to 106 s each on 8 vCPUs (AMD EPYC).", "LDA relaxation in VASP (12 atoms): 682 s on 16 vCPUs (AMD EPYC).", "LDA single point and bands in VASP (12 atoms): 266 s on 16 vCPUs (AMD EPYC).", "r²SCAN+rVV10 single points with spin in VASP (12 atoms): 1,837 s on 16 vCPUs (AMD EPYC).", "r²SCAN+rVV10 single points of the layers, together and alone, in VASP (12 atoms): 840 s on 16 vCPUs (AMD EPYC).", "HSE06-D3(BJ) single point in VASP (12 atoms): 930 s on 32 vCPUs (AMD EPYC)."]}